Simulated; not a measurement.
{"formula": "Sr4SnTe5", "space_group": "I4/mmm", "property": "electronic permittivity and Born charges", "method": {"name": "HSE06 perturbation theory, with the ions held, on the structure from r²SCAN+rVV10", "program": "dft", "known_error": "In our tests of HSE06 on 19 crystals without moments, the electronic permittivity was typically 2% from the measured one, and at worst 35% too low."}, "notes": ["The values leave out spin–orbit coupling.", "The remaining notes are on the crystal's structure and ground state.", "Without spin–orbit coupling, a narrow gap in r²SCAN+rVV10 of a compound of Sb, Te, Hg or Tl can be too wide as well as too narrow.", "With spin–orbit coupling a gap in r²SCAN+rVV10 is usually too narrow, so it needn't be nearer the real one than the gap without."], "caution": "Some of these results are doubtful; see the notes after them.", "structure": {"cell": {"a": 4.669, "c": 33.121}, "sites": [["Sr", "4e", 0, 0, 0.1994], ["Sr", "4e", 0, 0, 0.4011], ["Sn", "2a", 0, 0, 0], ["Te", "2b", 0, 0, 0.5], ["Te", "4e", 0, 0, 0.0978], ["Te", "4e", 0, 0, 0.3002]], "relaxed_in": "r²SCAN+rVV10", "starting_structure": "a calculated one from the Alexandria database"}, "values": {"electronic_permittivity": null, "refractive_index": null, "principal_refractive_indices": null, "birefringence": null, "reflectance_below_the_gap": null, "electronic_polarisability_Å3_per_formula_unit": null, "electronic_permittivity_tensor": null, "born_charges_e": null}, "ground_state": {"method": "r²SCAN+rVV10", "program": "dft", "energy_above_hull_meV_per_atom": 20, "magnetic_order": "none"}, "notes_on_the_results": {"notes": ["Those differ slightly, which adds to the error of any difference between the runs, and can by itself fail a check.", "The numbers that follow are only as calculated, and are too unsure to count as results. The response to a field didn't converge with the k-points of our usual mesh, and no finer one was run.", "Electronic permittivity ε∞, with the ions held: 9.18 in the plane of a and b and 6.55 along c, with a mean of 8.30. Well below the gap and above the vibrations, the mean gives a refractive index of 2.881, and the birefringence is 0.471, with the lower index for a field along c.", "Born charges in e, as means over directions: Sr1 +2.54 (principal values +2.38, +2.38 and +2.84), Sr2 +2.14, Sn +5.41 (principal values +3.64, +6.29 and +6.29), Te1 −4.72 (principal values −6.25, −6.25 and −1.64), Te2 −2.52 (principal values −3.12, −2.23 and −2.23), Te3 −2.50 (principal values −2.79, −2.35 and −2.35).", "Where the gap without exact exchange is narrow or closed, as it is here, HSE06's electronic permittivity can be far off.", "The structure's stability wasn't tested in HSE06. In r²SCAN+rVV10 a vibration at Γ is imaginary, at 68i cm⁻¹."]}, "run_times": {"this_property": ["HSE06 single point (10 atoms, 25 k-points): 15 s on 16 vCPUs (Intel Xeon).", "HSE06 DFPT permittivity and Born charges with their ground state (10 atoms, 25 k-points): 8.8 min on 32 vCPUs (Intel Xeon).", "r²SCAN DFPT permittivity and Born charges with their ground state (10 atoms, 25 k-points): 4.1 min on 4 vCPUs (Intel Xeon).", "r²SCAN DFPT permittivity and Born charges with their ground state (10 atoms, 81 k-points, 169-point k-mesh for the density and further k-points of its own for the field's response): 57 s on 16 vCPUs (AMD EPYC).", "Together these used 5.3 vCPU-hours."]}}